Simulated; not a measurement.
{"formula": "Ca3SbP", "space_group": "Pnma", "property": "electronic permittivity and Born charges", "method": {"name": "HSE06 perturbation theory, with the ions held, on the structure from r²SCAN+rVV10", "program": "dft", "known_error": "In our tests of HSE06 on 19 crystals without moments, the electronic permittivity was typically 2% from the measured one, and at worst 35% too low."}, "notes": ["The indices and the reflectance, at normal incidence, hold well below the gap and above the vibrations, and the polarisability is by Clausius and Mossotti's relation. A single permittivity is a mean over directions, and the single index and the reflectance follow from the mean electronic permittivity. The principal indices are listed lowest first, and the birefringence is their spread.", "Tensors have x along a and y in the plane of a and b, and a Born tensor is that of the atom at its site's listed position, with a row for each direction of the field. An element's sites are numbered in the structure's order.", "The structure's stability wasn't tested in HSE06.", "The values leave out spin–orbit coupling.", "The remaining notes are on the crystal's structure and ground state.", "The gap in r²SCAN+rVV10 is typically 20 to 30% too narrow, by our tests."], "caution": "Some of these results are doubtful; see the notes after them.", "structure": {"cell": {"a": 7.785, "b": 10.532, "c": 7.404}, "sites": [["Ca", "4c", 0.047, 0.25, 0.1109], ["Ca", "8d", 0.1965, 0.056, 0.6935], ["Sb", "4c", 0.4332, 0.25, 0.9813], ["P", "4a", 0, 0, 0]], "relaxed_in": "r²SCAN+rVV10", "starting_structure": "a calculated one from the Alexandria database"}, "values": {"electronic_permittivity": 7.54, "refractive_index": 2.75, "principal_refractive_indices": [2.72, 2.745, 2.772], "birefringence": 0.052, "reflectance_below_the_gap": 0.217, "electronic_polarisability_Å3_per_formula_unit": 24.8, "electronic_permittivity_tensor": [[7.68, 0, 0], [0, 7.53, 0], [0, 0, 7.4]], "born_charges_e": [{"site": "Ca1", "mean": 2.08, "tensor": [[1.99, 0, -0.35], [0, 2.22, 0], [-0.32, 0, 2.04]]}, {"site": "Ca2", "mean": 2.17, "tensor": [[2.28, 0.02, -0.07], [-0.01, 2.1, 0.35], [-0.05, 0.31, 2.14]]}, {"site": "Sb", "mean": -3.11, "tensor": [[-3.17, 0, -0.08], [0, -3.12, 0], [0.09, 0, -3.03]]}, {"site": "P", "mean": -3.32, "tensor": [[-3.38, -0.13, 0.23], [-0.29, -3.3, -0.17], [-0.19, 0.28, -3.28]]}]}, "ground_state": {"method": "r²SCAN+rVV10", "program": "dft", "energy_above_hull_meV_per_atom": 0, "magnetic_order": "none"}, "notes_on_the_results": {"notes": ["Where the gap without exact exchange is narrow or closed, as it is here, HSE06's electronic permittivity can be far off."]}, "run_times": {"this_property": ["HSE06 single point (20 atoms, 18 k-points): 50 s on 16 vCPUs (Intel Xeon).", "HSE06 DFPT permittivity and Born charges with their ground state (20 atoms, 18 k-points, further k-points of its own for the field's response): 7.3 min on 32 vCPUs (Intel Xeon).", "Together these used 4.1 vCPU-hours."]}}